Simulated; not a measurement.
{"formula": "K2PbVCl8", "space_group": "P2/m", "property": "relaxed structure and formation energy", "method": {"name": "r²SCAN+U+rVV10 (U = 1 eV on V)", "program": "dft", "known_error": "On oxides and halides with a U in our tests, it missed measured formation enthalpies by 0.03 eV per atom and volumes by 2% on average. Its competing phases and elements may have used any of our builds. Put on one zero, their energies agreed within 0.13 meV per atom in nine of ten, but about one magnetic run in fifty ended in another state."}, "notes": ["A learned potential took the relaxation's first steps, and DFT finished it. No distortion of lower symmetry was looked for, except any that an order of spins or orbitals brings, so the crystal may be unstable against one.", "The values with spin–orbit coupling rest on a further run, with no atom moved and the spins started along c. All the others leave it out. In our tests on four compounds of Pb, formation energies lay 0.12 eV per atom below measured enthalpies on average without the coupling, and 0.03 below with it.", "The hull is built from a list of measured and predicted phases of these elements, in the same method. Most of those were relaxed by a learned potential and then loosely by DFT, which in a few left the potential's cell as it was.", "The energies of the metals with a U, and of O₂, F₂ and Cl₂, each have a shift that is fitted to measured formation enthalpies.", "A label such as Cl1 counts that element's sites, in the structure's order.", "The formation energy is relative to bcc K, fcc Pb, V's fitted energy and Cl₂'s fitted energy.", "Our list of phases has no other structure of this formula, so none was compared.", "Its gap is called direct or indirect in the zone of the magnetic cell, which is twice as large as the crystal's primitive cell and folds its bands.", "In our tests on five chlorides and bromides, the gap in r²SCAN with a U was up to 1.5 eV too narrow.", "r²SCAN+U+rVV10 can choose the wrong magnetic order, or give one to a crystal that really has none.", "A U can give moments to a compound with one d electron that really has none, as it does the metal SrVO₃, and VO₂, whose ions really pair."], "caution": "Some of these results are doubtful; see the notes after them.", "structure": {"cell": {"a": 5.923, "b": 8.301, "c": 7.184, "beta": 88.05}, "sites": [["K", "2i", 0, 0.2634, 0], ["Pb", "1g", 0.5, 0, 0.5], ["V", "1h", 0.5, 0.5, 0.5], ["Cl", "2m", 0.2372, 0, 0.1896], ["Cl", "2n", 0.3142, 0.5, 0.2272], ["Cl", "4o", 0.2568, 0.2992, 0.6178]], "relaxed_in": "r²SCAN+U+rVV10 (U = 1 eV on V)", "before_relaxation": {"source": "a calculated one from the Alexandria database", "space_group": "P2/m", "cell": {"a": 6.618, "b": 8.45, "c": 6.924, "beta": 91.04}, "sites": [["K", "2i", 0, 0.2606, 0], ["Pb", "1g", 0.5, 0, 0.5], ["V", "1h", 0.5, 0.5, 0.5], ["Cl", "2m", 0.2471, 0, 0.1764], ["Cl", "2n", 0.3128, 0.5, 0.2183], ["Cl", "4o", 0.2906, 0.3003, 0.6256]]}}, "values": {"formation_energy_eV_per_atom": -1.542, "energy_above_hull_meV_per_atom": 120, "band_gap_eV": 0.43, "gap_is_direct": false, "least_direct_gap_eV": 0.54, "density_g_per_cm3": 2.92, "volume_Å3_per_atom": 29.42, "magnetic_order": "antiferromagnetic", "kind_of_order_is_decided_in_this_method": false, "net_moment_μB_per_formula_unit": 0.0, "formation_energy_with_spin_orbit_eV_per_atom": -1.516, "band_gap_with_spin_orbit_eV": 0.41, "dimensions_of_bonding": 3, "is_polar": false, "nearest_neighbours_Å": {"V–Cl": 2.28, "Pb–Cl": 2.76, "K–Cl": 2.96}, "neighbours": {"K": "6 Cl (2 at 2.96, 2 at 3.11 and 2 at 3.19 Å) [KCl₆ octahedron, angles 76 to 105°]", "Pb": "6 Cl (2 at 2.76 and 4 at 2.98 Å) [PbCl₆ octahedron, angles 67 to 113°]", "V": "6 Cl (2 at 2.28 and 4 at 2.34 Å) [VCl₆ octahedron]", "Cl1": "1 Pb at 2.76 Å and 2 K at 2.96 Å", "Cl2": "1 V at 2.28 Å and 2 K at 3.19 Å", "Cl3": "1 V at 2.34 Å, 1 Pb at 2.98 Å and 1 K at 3.11 Å"}, "shortest_distances_of_other_pairs_Å": {"K–K": 3.93}, "lowest_mixture_of_other_formulas": [{"formula": "K2VCl6", "space_group": "I4/mmm", "share_of_atoms": 0.75, "formation_energy_eV_per_atom": -1.753, "structure_is_from": "the Materials Project"}, {"formula": "PbCl2", "space_group": "Pnma", "share_of_atoms": 0.25, "formation_energy_eV_per_atom": -1.389, "structure_is_from": "the Materials Project"}], "energy_above_that_mixture_meV_per_atom": 120}, "notes_on_the_results": {"notes": ["The lowest orders that were compared lie within 1 meV per magnetic atom of each other, so in this method the crystal would order only below about 10 K, if at all, unless other pairs of spins couple more strongly.", "Through its 6 Cl, Pb shares edges with 2 V. Through its 6 Cl, V shares edges with 2 Pb. That count leaves out K.", "The magnetic order is undecided, since the lowest states are too close to rank with confidence.", "Occupations of the d shells' natural orbitals, out of 1 for each spin, with U = 1 eV on V: V, majority 0.99, 0.43, 0.35, 0.25, 0.23 and minority 0.35, 0.32, 0.17, 0.16, 0.11.", "The electrons with a U may settle in several states, and this is the lowest that a search found in this cell.", "Spin–orbit coupling changes the gap by at most a third, and on average narrows the direct gaps by under a third of the least one, so the bands are taken not to be inverted by it."]}, "run_times": {"relaxation_and_ground_state": ["The learned potential PET-OMat, first guess at the structure, which DFT may not use (12 atoms): 12 s on 4 vCPUs (AMD EPYC).", "r²SCAN+U+rVV10 single point, 12 runs: from 6 s (12 atoms, 36 k-points, light settings) to 22 s (24 atoms, 8 k-points, spin-polarised, light settings) on 4 vCPUs (AMD EPYC), summing to 2.7 min.", "r²SCAN+U+rVV10 single point, 18 runs (spin-polarised): from 5 s (12 atoms, 54 k-points, light settings) to 16 s (24 atoms, 60 k-points) on 16 vCPUs (AMD EPYC), summing to 2.5 min.", "r²SCAN+U+rVV10 search for the lowest filling of the orbitals, 2 runs (spin-polarised, light settings): 30 s (24 atoms, 6 k-points) and 76 s (12 atoms, 8 k-points) on 4 vCPUs (AMD EPYC).", "r²SCAN+U+rVV10 relaxation, 4 runs (spin-polarised): from 9 s (12 atoms, 60 k-points, 2 steps) to 38 s (24 atoms, 36 k-points, 10 steps) on 16 vCPUs (AMD EPYC), summing to 82 s.", "r²SCAN+U+rVV10 single point with band energies, 3 runs (24 atoms, spin-polarised): from 11 s (18 k-points, bands at 13 k-points) to 35 s (60 k-points, bands at 79 k-points) on 16 vCPUs (AMD EPYC), summing to 65 s.", "r²SCAN+U+rVV10+SOC single point with band energies, 2 runs (24 atoms, 18 k-points): 29 s (bands at 13 k-points) and 38 s (with a search for the band edges over many further k-points) on 16 vCPUs (AMD EPYC).", "Together these used 1.9 vCPU-hours."]}}